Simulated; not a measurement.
{"formula": "Dy2Co(SO4)2(TeO3)2", "space_group": "P-1", "property": "lattice thermal conductivity", "of": {"temperature_K": 300}, "method": {"name": "the phonons' Boltzmann equation with three-phonon, four-phonon and isotope scattering but none by spins, and wave-like tunnelling between branches, on forces from r²SCAN+U", "program": "Our DFT code, and phono3py 4.13, with our own scripts for the force constants, the four-phonon rates and the isotopes' scattering", "known_error": "In our test of r²SCAN near 300 K on 44 crystals that are bonded in three dimensions, it lay typically 13% above single crystals' measured values and 50% above polycrystals', and one in ten was off by a factor of 2. None of those was a metal or a magnet, or held hydrogen. Our first tests had four-phonon rates from the quartic constants alone. With this record's method, on r²SCAN's or r²SCAN+rVV10's forces from our DFT code, 68 crystals' conductivities near 300 K lay a median of 12% above their measured values, and missed them by a factor of 1.3 on average. Most of those have no molecular ion."}, "notes": ["The crystal is taken as perfectly ordered, and any mixing of its elements on one kind of site, as in a solid solution, would usually lower the conductivity, and greatly if their masses differ widely.", "The conductivity is a mean over directions, for the perfect lattice as it is at 0 K, whether or not that survives to this temperature.", "The force constants were fitted to the forces in 142 randomly displaced supercells, with Born charges found by perturbation theory in our DFT code with PBEsol+U, on the crystal as relaxed in that, with a U of 3.32 eV on Co.", "The forces are those of the ferromagnetic state that was calculated, at 0 K. Heat that the spins carry is left out, and so is their scattering of phonons. That scattering would lower the lattice's part, above all where the spins are disordered. In our test at 300 K, MnF₂, MnO and MnTe, and NiO and Fe₂O₃ with a U, came out at 0.7 to 1.4 times their measured conductivities, but Cr₂O₃ at 3.4 times.", "The strongest bonds set the cubic forces' share, which says little of a loosely held atom.", "The carriers' medians are weighted by the heat that each mode carries, and that of the free path needn't be the product of the other two. These medians follow whichever modes still carry the heat, so more scattering can raise them.", "Branches are counted from the lowest at each wavevector.", "The phonons' mesh has 315 wavevectors, and a listed mode's share of the heat is that of all its equivalent wavevectors together. The modes nearest Γ also stand for the longer waves that the mesh misses, so their shares, and those of the lowest frequencies, depend on the mesh.", "Tunnelling between branches is in the conductivity, and is left out of the shares of the heat and of the medians.", "The 4f levels of Dy, which scatter phonons and hold heat in a real crystal, are left out.", "An element's sites are numbered in the order in which the structure lists them.", "The heat capacity and the diffusivity too are the vibrations' alone.", "Wavevectors q are in the reciprocal axes of the conventional cell.", "Our tests of these vibrations against measurement had no crystal with a partly filled 4f shell in the core.", "The values leave out spin–orbit coupling.", "The remaining notes are on the crystal's structure and ground state.", "Dy is calculated as trivalent, with its 4f electrons held in the core, so their moment and levels are left out. Its PAW file is pslibrary's, regenerated with an added f projector that was set by agreement with VASP.", "VASP's runs for spin–orbit coupling didn't start from the ground state's filling of the orbitals, and with a U they may have ended in others.", "In our tests on oxides, the gap in r²SCAN with a U missed measured ones by 0.5 eV on average, and was about as often too wide as too narrow.", "The ground state's values with spin–orbit coupling are our DFT code's without it, plus the changes that VASP finds in r²SCAN+U, since our DFT code can't add it with our PAW files that hold 4f electrons in the core.", "r²SCAN+U can choose the wrong magnetic order, or give one to a crystal that really has none."], "caution": "The crystal's structure or ground state is in some doubt; see the notes after the results.", "values": {"conductivity_W_per_m_K": 2.2, "conductivity_by_axis_W_per_m_K": {"a": 2.7, "b": 1.9, "c": 1.9}, "principal_conductivities_W_per_m_K": [1.8, 2.0, 2.8], "isotopically_pure_conductivity_W_per_m_K": 2.2, "conductivity_in_100_nm_grains_W_per_m_K": 1.8, "conductivity_by_axis_within_one_100_nm_grain_W_per_m_K": {"a": 2.2, "b": 1.5, "c": 1.5}, "frequency_below_which_heat_is_carried_in_100_nm_grains_cm-1": {"50%": 50, "90%": 202}, "percent_of_heat_by_the_lowest_three_branches_in_100_nm_grains": 68, "lattice_thermal_diffusivity_mm2_per_s": 1.0, "isochoric_heat_capacity_MJ_per_m3_K": 2.16, "heat_carriers": {"median_free_path_nm": 19, "median_speed_km_per_s": 2.3, "median_lifetime_ps": 8.1, "percent_of_heat_capacity_that_carries_half_the_heat": 0.94}, "frequency_below_which_heat_is_carried_cm-1": {"50%": 44, "90%": 166}, "percent_of_heat_by_frequency_cm-1": {"0 to 50": 59, "50 to 100": 23, "100 to 150": 6, "150 to 200": 3, "200 to 250": 2, "250 to 300": 2, "over 300": 5}, "percent_of_heat_by_branch": {"1": 26, "2": 30, "3": 18, "4": 3, "5": 3, "6": 2, "7 to 63": 18}, "modes_that_carry_the_most_heat": [{"branch": 3, "at": "q = (0, 1/7, 0)", "equivalent_wavevectors": 2, "frequency_cm-1": 30, "speed_km_per_s": 4.3, "lifetime_ps": 18, "percent_of_heat": 2.5}, {"branch": 3, "at": "q = (1/9, 0, 0)", "equivalent_wavevectors": 2, "frequency_cm-1": 33, "speed_km_per_s": 4.3, "lifetime_ps": 15, "percent_of_heat": 2.4}, {"branch": 2, "at": "q = (1/9, 0, 0)", "equivalent_wavevectors": 2, "frequency_cm-1": 20, "speed_km_per_s": 2.8, "lifetime_ps": 30, "percent_of_heat": 2.0}, {"branch": 2, "at": "q = (0, 1/7, 0)", "equivalent_wavevectors": 2, "frequency_cm-1": 17, "speed_km_per_s": 2.6, "lifetime_ps": 41, "percent_of_heat": 2.0}, {"branch": 2, "at": "q = (1/9, 1/7, 1/5)", "equivalent_wavevectors": 2, "frequency_cm-1": 26, "speed_km_per_s": 2.6, "lifetime_ps": 34, "percent_of_heat": 2.0}, {"branch": 2, "at": "q = (1/9, 0, 1/5)", "equivalent_wavevectors": 2, "frequency_cm-1": 23, "speed_km_per_s": 2.9, "lifetime_ps": 24, "percent_of_heat": 1.8}, {"branch": 3, "at": "q = (0, 0, 1/5)", "equivalent_wavevectors": 2, "frequency_cm-1": 36, "speed_km_per_s": 3.6, "lifetime_ps": 14, "percent_of_heat": 1.7}, {"branch": 1, "at": "q = (0, 0, 1/5)", "equivalent_wavevectors": 2, "frequency_cm-1": 25, "speed_km_per_s": 2.6, "lifetime_ps": 27, "percent_of_heat": 1.6}], "heat_capacity_weighted_anharmonic_linewidth_percent_of_frequency": 2.3, "cubic_forces_at_classical_thermal_displacements_percent_of_harmonic": 14, "four_phonon_percent_of_heat_carrying_phonons_scattering": 8, "tunnelling_percent_of_conductivity": 12}, "structure": {"cell": {"a": 5.258, "b": 7.797, "c": 8.08, "alpha": 64.59, "beta": 72.83, "gamma": 85.89}, "sites": [["Dy", "2i", 0.0795, 0.2512, 0.5183], ["Co", "1a", 0, 0, 0], ["Te", "2i", 0.4845, 0.7262, 0.1619], ["S", "2i", 0.2338, 0.7546, 0.7485], ["O", "2i", 0.0941, 0.5936, 0.7549], ["O", "2i", 0.1305, 0.7746, 0.929], ["O", "2i", 0.1787, 0.9251, 0.5858], ["O", "2i", 0.2494, 0.5603, 0.3967], ["O", "2i", 0.2521, 0.9221, 0.1699], ["O", "2i", 0.2759, 0.1945, 0.7484], ["O", "2i", 0.4777, 0.2703, 0.2874]], "relaxed_in": "r²SCAN+U (U = 2.3 eV on Co)", "starting_structure": "a calculated one from the Materials Project"}, "ground_state": {"method": "r²SCAN+U", "program": "our DFT code", "energy_above_hull_meV_per_atom": 0, "magnetic_order_without_4f_moments": "ferromagnetic", "kind_of_order_is_decided_in_this_method": false}, "notes_on_the_results": {"notes": ["The isotopes' scattering is by Tamura's formula, with each atom's density of modes from our own sum over 15,873 wavevectors, in place of phono3py's widths.", "The four-phonon rates are our own sum of the golden rule. Beside the quartic constants, their amplitude has the cubic ones in second order, which cancel much of the quartic term where stiff bonds swing.", "Resonances, which the three-phonon rates already count, are subtracted from the four-phonon ones, and a rate that then falls below zero is set to zero.", "The direction of the lowest principal value lies 28° from c.", "The conductivity would be 8% higher without four-phonon scattering, and 1% lower in the relaxation-time approximation.", "Our own correction for the longest sound waves, which phono3py's mesh samples poorly, gives 13% of the conductivity.", "The grains' walls are taken to scatter every phonon. The conductivity in grains includes 0.26 W/(m K) of tunnelling, which was calculated again with the walls' scattering added to the modes' widths. The values by axis within one grain include tunnelling.", "Tunnelling isn't calculated again for the mean values without four-phonon scattering and with one isotope of each element, but is held at 0.26 W/(m K).", "By the fitted force constants, the lowest optical mode at Γ is 64 cm⁻¹, with 51% of its kinetic energy on O (25% on O1 and 21% on O7) and 33% on Dy; and the lowest mode of the waves that double the cell, at q = (0, 1/2, 0), is 25 cm⁻¹, moving the atoms mostly along a, with 33% of its kinetic energy on Dy, 32% on O, 19% on Te and 11% on S. Under 40 cm⁻¹ the fit can be off by tens of cm⁻¹, and can hide a weak instability. A mode can be low because its atoms are heavy, so these shares needn't show which atom is held most loosely.", "A separate calculation of its harmonic spectrum, by frozen waves, found no imaginary mode at its own wavevectors.", "The remaining notes are on the crystal's structure and ground state.", "The magnetic order is undecided, since the lowest states are too close to rank with confidence."]}, "run_times": {"this_property": ["Drawing of randomly displaced supercells: 4 s on 4 vCPUs (AMD EPYC).", "Our DFT code, r²SCAN+U single point, 146 runs (spin-polarised): from 19 s (63 atoms, 4 k-points) to 5.9 min (105 atoms, 4 k-points) on 16 vCPUs, summing to 2.5 h.", "Our DFT code, PBEsol+U single point, 3 runs (21 atoms, spin-polarised): from 21 s to 82 s (both of those: 45 k-points) on 16 vCPUs (AMD EPYC), summing to 3.0 min.", "Our DFT code, PBEsol+U single point, 2 runs (21 atoms, 24 k-points, spin-polarised, light settings): 20 to 28 s each on 4 vCPUs (AMD EPYC).", "Our DFT code, PBEsol+U search for the lowest filling of the orbitals, 2 runs (21 atoms, 12 k-points, spin-polarised, light settings): 18 to 60 s each on 4 vCPUs (AMD EPYC).", "Our DFT code, PBEsol+U relaxation (21 atoms, 45 k-points, spin-polarised, 13 steps): 3.3 min on 16 vCPUs (AMD EPYC).", "Our DFT code, PBEsol+U single point with band energies, 3 runs (21 atoms, 175 k-points, spin-polarised): from 49 s (bands at 15 k-points) to 71 s (bands at 151 k-points) on 16 vCPUs (AMD EPYC), summing to 3.1 min.", "Our DFT code, PBEsol+U DFPT permittivity and Born charges with their ground state (21 atoms, 45 k-points, spin-polarised): 3.2 min on 16 vCPUs (AMD EPYC).", "phono3py and our own script, phonon Boltzmann transport with three-phonon scattering and randomly sampled four-phonon processes, after a fit of force constants to given forces (21 atoms, 315 three-phonon q-points): 24 min on 16 vCPUs (AMD EPYC).", "Together these used 51 vCPU-hours."]}}